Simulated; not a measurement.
{"formula": "CaPd2Sb2", "space_group": "P4/nmm", "property": "Bader charges", "method": {"name": "r²SCAN, with Bader's analysis of the density", "program": "our DFT code", "known_error": "In our tests on over 100 crystals, our DFT code's and VASP's mean charges of an element differed by 0.01 e in the median, and by about 0.3 e at most, in perchlorates, where our DFT code's match a calculation with all the electrons."}, "notes": ["Sites are numbered by element in the order of the structure's list, and are given only where an element's atoms differ by 0.05 e or more.", "A Bader charge is not an oxidation state: in a salt it's usually smaller, and in an alloy it also counts how the atoms share the space.", "Our own script averages the atoms' charges, and gives any maximum of the density on a bond between two like atoms of a non-metal or metalloid to those atoms.", "Electrons between the atoms, as in an electride, count as an atom's unless the density has a maximum there.", "The values leave out spin–orbit coupling."], "caution": "The crystal's structure or ground state is in some doubt; see the notes after the results.", "structure": {"origin_choice": 2, "cell": {"a": 4.559, "c": 10.885}, "sites": [["Ca", "2c", 0.25, 0.25, 0.2335], ["Pd", "2a", 0.75, 0.25, 0], ["Pd", "2c", 0.25, 0.25, 0.6325], ["Sb", "2b", 0.75, 0.25, 0.5], ["Sb", "2c", 0.25, 0.25, 0.8705]], "relaxed_in": "r²SCAN", "starting_structure": "a calculated one from the Alexandria database"}, "values": {"mean_charges_e": {"Ca": 1.47, "Pd": -0.69, "Sb": -0.04}, "charges_of_unlike_sites_e": {"Pd1": -0.6, "Pd2": -0.79, "Sb1": 0.06, "Sb2": -0.15}, "mean_basin_volumes_Å3": {"Ca": 15.3, "Pd": 22.7, "Sb": 26.3}}, "ground_state": {"method": "r²SCAN", "program": "our DFT code", "energy_above_hull_meV_per_atom": 29, "magnetic_order": "none"}, "notes_on_the_results": {"notes": ["The remaining notes are on the crystal's structure and ground state.", "Learned potentials relaxed some other structures of this formula and put them higher, and DFT didn't calculate them, so one may still be lower."]}, "run_times": {"this_property": ["Our DFT code, r²SCAN single point with Bader charges (10 atoms, 384 k-points): 47 s on 4 vCPUs (Intel Xeon)."]}}